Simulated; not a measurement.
{"formula": "IrO2", "space_group": "P4_2/mnm", "property": "electric field gradients and quadrupole couplings", "method": {"name": "r²SCAN", "program": "dft", "known_error": "These runs use's own PAW data, which differ from the ground state's."}, "notes": ["The gradients are for atoms at rest. Vzz is the tensor's principal value of largest size. A coupling is the size of eQVzz/h, for the isotope's tabulated quadrupole moment Q (Stone, IAEA, INDC(NDS)-0833, 2021).", "Spin–orbit coupling is left out, which can move the gradients at and beside Ir. In our tests it moved some heavy elements' by next to nothing, and Bi's in Bi₂Se₃ by over half."], "caution": "Some of these results are doubtful; see the notes after them.", "structure": {"cell": {"a": 4.487, "c": 3.162}, "sites": [["Ir", "2a", 0, 0, 0], ["O", "4f", 0.3086, 0.3086, 0]], "relaxed_in": "r²SCAN", "starting_structure": "a measured one from the Crystallography Open Database"}, "values": {"sites": {"Ir": {"Vzz_1e21_V_per_m2": -13.9, "asymmetry": 0.72, "Vzz_axis": "along c", "isotope": "191Ir", "quadrupole_coupling_size_MHz": 274, "highest_NQR_line_MHz": 148}, "O": {"Vzz_1e21_V_per_m2": -9.22, "asymmetry": 0.16, "isotope": "17O", "quadrupole_coupling_size_MHz": 5.71, "highest_NQR_line_MHz": 1.7}}}, "ground_state": {"method": "r²SCAN", "program": "dft", "energy_above_hull_meV_per_atom": 0, "magnetic_order": "none"}, "notes_on_the_results": {"notes": ["By Löwdin's projections in the DFT code, Ir's d orbitals hold 7.03 electrons, and dxy + dx²−y² − (dxz + dyz)/2 − dz² is +0.01, with z along the axis of Vzz. These counts move charge from anions to cations, so they compare only between sites with like neighbours, and to about 0.03 electron. A positive imbalance makes Vzz more positive, but uneven p orbitals, which aren't counted, often outweigh it.", "The gradient at Ir is less sure than the known error says.", "At O, a coarser mesh of k-points may change the gradient by up to a quarter, or by 0.04 × 10²¹ V/m² where it is small."]}, "run_times": {"this_property": ["r²SCAN single point with electric field gradients (6 atoms, 5,832 k-points): 39 s on 4 vCPUs (Intel Xeon).", "r²SCAN single point with electric field gradients on a coarser k-mesh as a check (6 atoms, 2,744 k-points): 13 s on 4 vCPUs (Intel Xeon).", "r²SCAN single point (6 atoms, 1,408 k-points): 5 s on 4 vCPUs (AMD EPYC).", "Together these used 3.8 vCPU-minutes."]}}